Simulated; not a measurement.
{"formula": "La2Y2Si2O", "space_group": "I4/mmm", "property": "relaxed structure and formation energy", "method": {"name": "r²SCAN", "program": "dft", "known_error": "On alloys and other crystals with few anions or none in our tests, it missed measured formation enthalpies by 0.05 eV per atom and volumes by 1.5% on average. Its competing phases and elements may have used any of our builds. Put on one zero, their energies agreed within 0.13 meV per atom in nine of ten, but about one magnetic run in fifty ended in another state."}, "notes": ["A learned potential took the relaxation's first steps, and DFT finished it. No distortion of lower symmetry was looked for, except any that an order of spins or orbitals brings, so the crystal may be unstable against one.", "The hull is built from a list of measured and predicted phases of these elements, in the same method. Most of those were relaxed by a learned potential and then loosely by DFT, which in a few left the potential's cell as it was.", "In our tests the cohesive energies of 22 transition metals missed by 0.4 eV per atom on average, and a compound carries its elements' errors in proportion.", "The states at the Fermi level are averaged over about 0.1 eV.", "Our list of phases has no other structure of this formula, so none was compared.", "r²SCAN can give a metal moments that are too large, or that the real one lacks, and can choose the wrong order."], "structure": {"cell": {"a": 4.542, "c": 16.468}, "sites": [["La", "4e", 0, 0, 0.1777], ["Y", "4c", 0, 0.5, 0], ["Si", "4e", 0, 0, 0.3737], ["O", "2a", 0, 0, 0]], "relaxed_in": "r²SCAN", "before_relaxation": {"source": "a guess, made by putting other elements into another crystal's structure, and relaxing or resizing it with learned potentials", "space_group": "I4/mmm", "cell": {"a": 4.559, "c": 16.097}, "sites": [["La", "4e", 0, 0, 0.1782], ["Y", "4c", 0, 0.5, 0], ["Si", "4e", 0, 0, 0.3723], ["O", "2a", 0, 0, 0]]}}, "values": {"formation_energy_eV_per_atom": -1.476, "energy_above_hull_meV_per_atom": 0, "cohesive_energy_eV_per_atom": 5.52, "band_gap_eV": 0.0, "states_at_fermi_level_per_eV_per_atom": 0.43, "unenhanced_sommerfeld_coefficient_mJ_per_K2_per_mol_of_atoms": 1.02, "density_g_per_cm3": 5.16, "volume_Å3_per_atom": 24.27, "magnetic_order": "ferromagnetic", "kind_of_order_is_decided_in_this_method": true, "net_moment_μB_per_formula_unit": 1.47, "dimensions_of_bonding": 3, "is_polar": false, "nearest_neighbours_Å": {"Y–O": 2.27, "La–O": 2.93, "Y–Si": 3.08}, "neighbours": {"La": "1 O at 2.93 Å, 5 Si (1 at 3.23 and 4 at 3.32 Å), 4 Y at 3.70 Å and 4 La at 4.00 Å", "Y": "2 O at 2.27 Å (180° apart), 4 Si at 3.08 Å, 4 Y at 3.21 Å and 4 La at 3.70 Å", "Si": "4 Y at 3.08 Å and 5 La (1 at 3.23 and 4 at 3.32 Å)", "O": "4 Y at 2.27 Å and 2 La at 2.93 Å [OY₄La₂ octahedron, uneven bonds]"}, "lowest_mixture_of_other_formulas": [{"formula": "La2YSi2", "space_group": "P4/mbm", "share_of_atoms": 0.612, "formation_energy_eV_per_atom": -0.759, "structure_is_by_analogy": true}, {"formula": "Y2O3", "space_group": "Ia-3", "share_of_atoms": 0.238, "formation_energy_eV_per_atom": -3.871, "structure_is_from": "the Materials Project"}, {"formula": "Y5Si3", "space_group": "P6_3/mcm", "share_of_atoms": 0.109, "formation_energy_eV_per_atom": -0.784, "structure_is_from": "the Materials Project"}, {"formula": "La", "share_of_atoms": 0.041}], "energy_above_that_mixture_meV_per_atom": -4}, "notes_on_the_results": {"notes": ["The formation energy is relative to double hcp La, hcp Y (ferromagnetic in r²SCAN, unlike the real metal; the moments lower that metal by about 40 meV per Y atom), diamond Si and O₂ molecules.", "The relaxed crystal is itself among the listed phases, one built by analogy with a form of La₂Sc₂Si₂O."]}, "run_times": {"relaxation_and_ground_state": ["The learned potential PET-MAD, first guess at the structure, which DFT may not use (7 atoms): 10 s on 4 vCPUs (AMD EPYC).", "r²SCAN single point, 9 runs: from 7 s (7 atoms, 243 k-points, light settings) to 34 s (14 atoms, 128 k-points, spin-polarised, light settings) on 4 vCPUs (AMD EPYC), summing to 2.6 min.", "r²SCAN single point, 5 runs (14 atoms, spin-polarised): from 13 s (128 k-points, light settings) to 20 s (144 k-points, light settings) on 16 vCPUs (AMD EPYC), summing to 83 s.", "r²SCAN relaxation, 2 runs (spin-polarised): 12 s (7 atoms, 243 k-points, 5 steps) and 27 s (14 atoms, 256 k-points, 4 steps) on 16 vCPUs (AMD EPYC).", "r²SCAN single point with band energies (7 atoms, 512 k-points, bands at 128 k-points, spin-polarised): 22 s on 16 vCPUs (AMD EPYC).", "Together these used 50 vCPU-minutes."]}}